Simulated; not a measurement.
{"formula": "PdV3S6", "space_group": "P-1", "property": "orbital make-up of the electronic states", "method": {"name": "r²SCAN, with Löwdin's projections of the states", "program": "our DFT code", "known_error": "In our tests on 61 crystals, our DFT code and VASP agreed within 0.05 eV on a centre and 1 point on a share nine times in ten, but another choice of orbitals often changes a share by 10 to 60% of itself, and typically moves a centre by 0.1 eV, or by 0.3 for an early metal's d and 0.7 for a metal's p."}, "notes": ["Our DFT code projects the states on free atoms' orbitals, made orthogonal by Löwdin's method, and our own script averages over energy, so counts and shares are approximate.", "A shell's centre is the mean energy of the middle 80% of its filled states, over all its element's atoms, and its marks are the means around their 10% and 90% points. Its count includes its share of the bonds, so a formally empty shell has one too.", "Energies are from the Fermi level, and states are counted down to −12 eV, or −17 for V 3d and S 3p. A shell may have gaps between its marks, so its centre is a mean and needn't be a level. Weight in a distant band can pull a mark far out, and the centre too.", "Densities of states are of both spins, and are converged to about 5%, except beside narrow peaks and in dips. Those at the Fermi level are averaged over about 0.1 eV, so beside a steep edge they take in its tail.", "The rest of the states lies in shells that aren't named, such as most elements' outer s, or in no orbital, as between the atoms. Most metals' empty p shells aren't projected on, so their neighbours' counts and shares take in part of that weight.", "The remaining notes are on the crystal's structure and ground state.", "Without a U, r²SCAN can turn an insulating sulfide or selenide with moments into a metal, as r²SCAN did GaV₄S₈ in our tests, though most such metals had no gap in HSE06 either.", "r²SCAN can give a metal moments that are too large, or that the real one lacks, and can choose the wrong order."], "caution": "The crystal's structure or ground state is in some doubt; see the notes after the results.", "structure": {"cell": {"a": 5.839, "b": 5.797, "c": 6.628, "alpha": 89.98, "beta": 114.78, "gamma": 118.59}, "sites": [["Pd", "1a", 0, 0, 0], ["V", "1g", 0, 0.5, 0.5], ["V", "2i", 0.3654, 0.1978, 0.5217], ["S", "2i", 0.1423, 0.9038, 0.7308], ["S", "2i", 0.1765, 0.7614, 0.2615], ["S", "2i", 0.4845, 0.5776, 0.7453]], "relaxed_in": "r²SCAN", "starting_structure": "a calculated one from the Alexandria database"}, "values": {"filled_shells": {"Pd 4d": {"electrons_per_atom": 8.8, "centre_eV": -3.55, "lower_mark_eV": -5.7, "upper_mark_eV": -1.3}, "V 3d": {"electrons_per_atom": 3.7, "centre_eV": -2.4, "lower_mark_eV": -6.4, "upper_mark_eV": -0.3}, "S 3p": {"electrons_per_atom": 4.6, "centre_eV": -3.74, "lower_mark_eV": -5.8, "upper_mark_eV": -1.4}}, "states_at_the_fermi_level_per_eV_per_atom": 0.34, "mean_states_per_eV_per_atom_in_ranges_from_the_fermi_level": {"−1.5 to 0 eV": 0.58, "−0.3 to 0 eV": 0.63, "0 to 0.3 eV": 0.45, "0 to 1.5 eV": 0.47}, "shares_at_the_fermi_level_percent": {"V 3d": 58, "S 3p": 29, "Pd 4d": 9, "the rest": 4}, "states_at_the_fermi_level_per_eV_per_atom_of_its_element": {"Pd 4d": 0.3, "V 3d": 0.65, "S 3p": 0.16}}, "ground_state": {"method": "r²SCAN", "program": "our DFT code", "energy_above_hull_meV_per_atom": 67, "magnetic_order": "antiferromagnetic", "kind_of_order_is_decided_in_this_method": false}, "notes_on_the_results": {"notes": ["Within 1.5 eV of the Fermi level the density of states, per eV and atom and averaged over about 0.1 eV, is highest (0.74) at +0.50 eV. It stays above half of that from +0.12 to +0.93 eV. Unaveraged, it is under 0.002, as in a gap or a very light band, from about +0.98 to +1.18 eV.", "The remaining notes are on the crystal's structure and ground state.", "The magnetic order is undecided, since the lowest states are too close to rank with confidence.", "Against the structure on which the magnetic orders were first compared, the lowest one's relaxation strains the crystal by up to 2.1% and shifts atoms by up to 0.06 Å."]}, "run_times": {"this_property": ["Our DFT code, r²SCAN single point with density of states (20 atoms, 147 k-points, 1,014-point k-mesh for the density of states, spin-polarised): 5.8 min on 16 vCPUs (AMD EPYC)."]}}